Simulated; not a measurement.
{"formula": "BaGa4Ge3", "space_group": "P4/mmm", "property": "plasma frequency and Fermi velocity", "method": {"name": "r²SCAN", "program": "The DFT code and BoltzTraP2 26.3.1", "known_error": "In our tests on 28 metals, its plasma frequencies missed the measured ones by 13% in the median and were mostly too high, most of all in the magnets Fe and FeSn, at 1.7 and 2.6 times the measured."}, "notes": ["BoltzTraP2 interpolated the bands from 292 irreducible k-points. The sums over the Fermi surface are at 300 K, without spin–orbit coupling. The plasma frequency is Drude's, unscreened. All electrons are taken to have one mean free path λ, which isn't calculated. Correlations that make electrons heavier are left out."], "values": {"plasma_frequency_eV": 5.91, "rms_fermi_velocity_1e5_m_per_s": 10.1, "resistivity_times_mean_free_path_1e-16_ohm_m2": 15.2, "lowest_plasma_frequency_eV": 2.5, "highest_plasma_frequency_eV": 7.01, "resistivity_times_mean_free_path_along_best_axis_1e-16_ohm_m2": 11.0, "resistivity_times_mean_free_path_along_worst_axis_1e-16_ohm_m2": 67.1}, "structure": {"cell": {"a": 4.882, "c": 7.329}, "sites": [["Ba", "1a", 0, 0, 0], ["Ga", "4i", 0, 0.5, 0.3258], ["Ge", "1b", 0, 0, 0.5], ["Ge", "2h", 0.5, 0.5, 0.1763]], "relaxed_in": "r²SCAN", "starting_structure": "a calculated one from the Alexandria database"}, "ground_state": {"method": "r²SCAN", "program": "dft", "energy_above_hull_meV_per_atom": 121, "magnetic_order": "none"}, "notes_on_the_results": {"notes": ["The plasma frequency is 7.01 eV in the ab plane and 2.50 along c, with a root mean square of 5.91. On their own k-mesh, these sums have 0.29 states per eV and atom at the Fermi level.", "The resistivity times λ is 11.0 × 10⁻¹⁶ Ω m² in the ab plane and 67.1 along c, with a harmonic mean of 15.2."]}, "run_times": {"this_property": ["r²SCAN single point with band energies, 2 runs (8 atoms, 256 k-points): 8 s (bands at 50 k-points) and 16 s (bands at 126 k-points) on 4 vCPUs (AMD EPYC).", "r²SCAN single point with band energies, 3 runs (8 atoms, 256 k-points): from 14 s to 16 s (both of those: bands at 320 k-points) on 16 vCPUs (Intel Xeon), summing to 45 s.", "BoltzTraP2, band interpolation and Boltzmann transport, 3 runs (8 atoms, 5 bands): from 8 s (126 irreducible k-points) to 13 s (50 irreducible k-points) on 4 vCPUs (AMD EPYC), summing to 32 s.", "Together these used 16 vCPU-minutes."]}}